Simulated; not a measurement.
{"formula": "EuIn4", "space_group": "C2/m", "property": "magnetic moments under pressure", "method": {"name": "r²SCAN, from cells of slightly less and more volume with the shape and atoms relaxed, at 0 K", "program": "dft", "known_error": "In our tests of r²SCAN on three strongly magnetic metals, the net moment's fall with pressure was within 12% of the measured one in two of them, but three times too small in YFe₂, and in 29 crystals whose d ln m/d ln V was 1 or more, another meta-GGA found no magnetic order in half, and typically differed by a factor of two in the rest."}, "notes": ["The remaining notes are on the crystal's structure and ground state.", "r²SCAN puts Eu's filled 4f levels too high, which narrows the gap of a compound of divalent Eu or closes it, and its volume can be 5% too small.", "r²SCAN can choose the wrong magnetic order in a metal."], "caution": "Some of these results are doubtful; see the notes after them.", "values": {"log_moment_slope_with_log_volume": null, "hydrostatic_bulk_modulus_GPa": null}, "structure": {"cell": {"a": 12.458, "b": 4.905, "c": 9.81, "beta": 111.87}, "sites": [["Eu", "4i", 0.1452, 0, 0.1967], ["In", "4i", 0.1727, 0, 0.8547], ["In", "4i", 0.177, 0, 0.5549], ["In", "4i", 0.4264, 0, 0.0846], ["In", "4i", 0.4393, 0, 0.599]], "relaxed_in": "r²SCAN", "starting_structure": "a measured one from the Crystallography Open Database"}, "ground_state": {"method": "r²SCAN", "program": "dft", "energy_above_hull_meV_per_atom": 0, "magnetic_order": "ferromagnetic", "kind_of_order_is_decided_in_this_method": false}, "notes_on_the_results": {"notes": ["Under pressure the cell's shape doesn't follow smoothly, so the numbers that follow may be far off, and don't count as results. With 2% less and more volume (steps of 0.02 in ln V), and the shape and atoms relaxed, in the same magnetic order, the pressure changes by +0.75 and −0.71 GPa, which is a bulk modulus of 36.5 GPa. Each 1% of volume changes a by 0.68%, b by 0.05% and c by 0.16%, and the angles too. The integral of the spin density's size, which is 1.46 μB per atom, changes by −0.12% when squeezed and by +0.11% when stretched, so d ln m/d ln V is 0.06. The net moment changes by −0.018 and +0.018 μB per formula unit.", "Its elastic constants didn't settle whether the structure is mechanically stable, and these results are for it with its symmetry kept.", "The remaining notes are on the crystal's structure and ground state.", "Learned potentials relaxed some other structures of this formula and put them higher, and DFT didn't calculate them, so one may still be lower.", "The magnetic order is undecided, since the lowest states are too close to rank with confidence."]}, "run_times": {"this_property": ["r²SCAN relaxation in a fixed cell, 9 runs (10 atoms, 375 k-points, spin-polarised): from 51 s (3 steps) to 87 s (4 steps) on 16 vCPUs (AMD EPYC), summing to 10 min."]}}